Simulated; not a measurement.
{"film": "amorphous In–Ga–Zn oxide (In:Ga:Zn = 2:1:2)", "defect": "one added H", "method": "Plane-wave PAW DFT in VASP 6.6.1, with the potentials In_d, Ga_d_GW, Zn, O and H, at 450 eV, in a periodic amorphous cell of about 72 metal atoms, made self-consistent at the one k-point (¼, ¼, ¼). Each run begins with a rough one in PBEsol, which in a charged cell gives a BRMIX warning, as it starts from neutral atoms. Every run is a single point at a structure that r²SCAN relaxed in our DFT code, in a cell that a learned potential had quenched. A defect's structure is a minimum from a search about one site. It needn't be the lowest there, nor its charge the stable one. The cell has one defect for about 100 O, and a uniform background cancels any charge. Its O are matched to the perfect film's by the least movement, which also names any vacant site, and a distance from the defect is from the nearest of that site and its H. r²SCAN and LAK are meta-GGAs, and HSE06 is a screened hybrid. A quadrupole coupling, as NMR sees it, is C_Q = eQV_zz/h, where V_zz is the largest principal value in size of the electric field gradient at the nucleus, with the atoms at rest and no spin. η is that tensor's asymmetry, from 0 to 1, and near 1 the sign of C_Q means little. Q is 2.85783 for ²H, −25.58 for ¹⁷O, 772 for ¹¹⁵In, 107 for ⁷¹Ga and 122 for ⁶⁷Zn, in mb (Pyykkö, Mol. Phys. 116, 1328, 2018), the last good to 8%. The cores are frozen, so their polarisation is left out. The atoms described are any H, any hydroxyl's O, the nearest metal to any H on metal and, where electrons are trapped, the nearby metal or pair of metals whose spheres gain most s electrons in r²SCAN. Beside an H, those must also match the metals that hold the electrons in our DFT code. If that leaves no O or no metal, the most changed one is added, which is that within 4 Å whose 1s level the defect moves most, up or down. In, Ga and Zn count as bonded to O within 2.65, 2.35 and 2.5 Å, and to H within 2.45, 2.2 and 2.25, and H to O within 1.3.", "film's_making": "The film is modelled by 7 cubic, periodic and stoichiometric cells of 161 atoms, with no surface and no hydrogen of their own. A learned potential cooled each from a melt, at 10 K/ps from 1,900 to 700 K, at no pressure. 1 more of this film's cells was dropped for beginning to crystallise. r²SCAN relaxed the cells to zero pressure, though a cube keeps a shear stress of about 1 GPa, and aged them: it put a vacancy (neutral, and +2) or a proton at each O, or a hydride beside each metal atom, relaxed, undid that and relaxed again, and kept any form that was over 0.04 eV lower with no O–O or metal–metal bond. A wider search can still find lower ones. A sputtered or ALD film isn't made so, and its structure may differ.", "known_errors": "Against PySCF's r²SCAN with all electrons in 11 small molecules, the gradients at In, Ga and Zn were on average 10 to 12% too small with the usual potentials, and 2 to 4% with semicore ones, which free the next s and p shells. With either they were about 4% too small at O, and 3% too large at H. In four cells of amorphous InGaZnO₄, semicore potentials raised In's by 10%, Ga's by 9% and Zn's by 4%. No value here is corrected for that. In five defects' cells with the usual potentials, a cutoff of 600 eV or four k-points moved an element's in r²SCAN by under 1% on average. No larger cell was tried, and no second code has repeated a film.", "lab_check": "Against seven measured couplings of Zn, Ga and O in crystalline oxides and hydroxides, r²SCAN's median miss was 20%, which misses our bar of 15%, LAK's 20% and HSE06's 18%. r²SCAN's were 20 to 26% too small at three Ga, 43% at the one Zn, and up to 17% too large at three O. With semicore potentials, which we tried afterwards, its median miss was 18%. We found none at In or H, or in a film.", "series": "Quadrupole couplings: added H atoms in amorphous In–Ga–Zn oxide (In:Ga:Zn = 2:1:2)", "cell": {"name": "cell 6, site 87", "atoms_with_no_defect": "In28 Ga14 Zn28 O91", "side_Å": 12.82, "film's_density_g/cm³": 6.03}, "charge": "−1", "hydrogen_is": "H on metal", "atoms_within_4_Å_of_the_defect_or_described_below,_by_their_numbers_in_this_cell,_xyz_in_Å": "H 161: 0.00 0.00 0.00; Zn 55: 1.01 0.92 -0.89; In 3: 0.20 -1.83 0.41; O 79: -0.95 -2.35 -1.22; O 151: 0.94 2.70 -0.15; O 102: 2.13 -1.59 1.36; O 109: -1.17 2.11 1.81; O 107: 2.89 0.45 -0.81; O 89: 0.71 1.38 -2.79; O 139: -2.96 -0.70 1.13; O 87: -2.63 0.36 -1.99; O 100: -0.67 -2.43 2.20; Ga 33: -0.61 3.32 0.53; O 88: 1.65 -2.86 -0.90; Zn 62: 3.06 -1.53 -0.45; Zn 58: 2.62 0.06 2.29; In 14: -2.94 -1.85 -0.72; Ga 34: -2.76 1.19 2.05; Zn 50: -0.12 1.55 3.39; In 0: -1.23 0.46 -3.50; O 96: 1.13 0.03 3.60; Zn 46: -3.07 2.02 -0.97; O 138: 0.16 -1.13 -3.78; O 83: -1.95 0.18 3.47; Zn 47: -2.42 -1.55 2.77", "about_this_form": ["This form came from a search for H on metal, which usually isn't the lowest at this charge: in r²SCAN a hydroxyl beside a metal–metal bond is often lower."], "nuclei": [{"nucleus": "²H of atom 161", "is": "an H on metal", "neighbours_(and_how_many_O_each_metal_has)": "Zn at 1.63 Å (3 O), In at 1.89 Å (4 O); nearest O at 2.81 and 2.86 Å", "C_Q_MHz": {"r²SCAN": 0.069, "LAK": 0.071, "HSE06": 0.071}, "η": {"r²SCAN": 0.31, "LAK": 0.31, "HSE06": 0.31}}, {"nucleus": "¹⁷O of atom 79", "is": "the most changed O within 4 Å", "neighbours_(and_how_many_O_each_metal_has)": "In at 2.06 Å (4 O), In at 2.10 Å (6 O), In at 2.23 Å (5 O)", "from_the_defect_Å": 2.81, "in_the_perfect_film": "Zn at 1.93 Å (4 O), In at 2.04 Å (5 O), In at 2.20 Å (6 O)", "moved_from_there_Å": 1.8, "in_the_perfect_film_in_r²SCAN": {"C_Q_MHz": 5.64, "η": 0.52}, "C_Q_MHz": {"r²SCAN": 2.71, "LAK": 2.45, "HSE06": 2.89}, "η": {"r²SCAN": 0.16, "LAK": 0.15, "HSE06": 0.17}}, {"nucleus": "⁶⁷Zn of atom 55", "is": "the nearest metal to an H on metal", "neighbours": "O at 1.93, 1.94 and 1.97 Å; H at 1.63 Å; nearest metal Zn at 3.06 Å", "from_the_defect_Å": 1.63, "in_the_perfect_film": "O at 1.93, 1.94, 2.02 and 2.03 Å; nearest metal Zn at 3.16 Å", "moved_from_there_Å": 0.32, "in_the_perfect_film_in_r²SCAN": {"C_Q_MHz": -15.8, "η": 0.38}, "C_Q_MHz": {"r²SCAN": 5.1, "LAK": 5.3, "HSE06": 5.5}, "η": {"r²SCAN": 0.74, "LAK": 0.77, "HSE06": 0.75}}], "other_atoms_within_4_Å": {"columns": "the atom (and its neighbours), its distance from the defect in Å, C_Q in MHz in the perfect film in r²SCAN, the same here in r²SCAN, LAK and HSE06, and η here in r²SCAN", "rows": ["In 3 (4 O and 1 H, was 5 O) 1.89 248 -209 -206 -223 0.88", "O 151 (InGaZn) 2.86 4.67 4.46 4.14 4.68 0.87", "O 102 (InZn3) 2.99 1.73 1.52 -1.46 1.65 0.97", "O 109 (Ga2Zn) 3.01 4.75 4.82 4.43 5.02 0.42", "O 107 (InZn2, was In2Zn2) 3.03 4.01 3.82 3.51 4.05 0.91", "O 89 (In2Zn2) 3.19 1.64 0.98 0.99 1.03 0.55", "O 139 (In2GaZn) 3.25 -1.97 -1.99 -1.88 -2.09 0.45", "O 87 (In3Zn) 3.31 -2.35 -2.68 -2.46 -2.89 0.72", "O 100 (InZn3) 3.35 2.87 -3.22 -3.06 -3.40 0.94", "Ga 33 (4 O) 3.41 10.4 7.0 7.0 7.4 0.97", "O 88 (In2GaZn) 3.42 -1.24 -1.83 -1.84 1.88 0.95", "Zn 62 (4 O) 3.45 21.0 23.5 24.0 24.0 0.86", "Zn 58 (4 O) 3.48 18.5 18.6 19.0 19.0 0.58", "In 14 (6 O) 3.55 -143 -297 -293 -313 0.68", "Ga 34 (5 O) 3.64 -21.7 -23.4 -23.7 -24.4 0.73", "Zn 50 (5 O) 3.73 14.9 13.7 13.9 13.9 0.63", "In 0 (5 O) 3.74 -54 121 119 126 0.80", "O 96 (Zn4) 3.77 -1.46 1.14 1.14 1.14 0.81", "Zn 46 (4 O) 3.80 16.5 18.3 18.6 18.6 0.51", "O 138 (In3Zn) 3.95 -2.40 -2.50 -2.30 -2.72 0.68", "O 83 (Ga2Zn2) 3.99 3.15 -3.10 -3.00 -3.20 0.94", "Zn 47 (4 O) 4.00 -18.7 -17.1 -17.4 -18.0 0.81"]}, "run_times": ["r²SCAN ground state, with core levels and field gradients, in VASP, 2 runs (161 to 162 atoms): 481 to 588 s each on 16 vCPUs (AMD EPYC, Intel Xeon).", "LAK ground state, with core levels and field gradients, in VASP (162 atoms): 550 s on 16 vCPUs (AMD EPYC).", "HSE06 ground state, with core levels and field gradients, in VASP (162 atoms): 2,456 s on 16 vCPUs (AMD EPYC)."]}